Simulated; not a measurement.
{"formula": "MnCoNiSn", "space_group": "F-43m", "property": "optical response and colour of a metal", "method": {"name": "r²SCAN", "program": "dft", "known_error": "In our tests on 21 metals, its reflectance near 633 nm missed the measured one by 4 percentage points in the median, but by 19 to 28 in copper, TiN and AuAl₂, and in an earlier test by 38 in VN."}, "notes": ["The spectrum is that of independent particles, without local fields or spin–orbit coupling. The free electrons' damping isn't calculated, but taken as 0.1 eV. The transitions between bands are smeared by 0.1 eV, and their lifetimes, which would smooth peaks and dips, are left out.", "A reflectance is a flat surface's at normal incidence, and the colour is that of its mirror reflection in daylight. They and ε are means over polarisations. The film is free-standing and has that mean ε, and the sunlight is AM1.5G. The sphere is far smaller than the wavelength, and a value for a range is a mean over photon energy. The dip is the lowest clear local minimum from 390 to 750 nm, and its place is only rough.", "These are the figures of the magnetic order that is given, and can change much with that order. The plasma energy and colour can be far off if the moments are false.", "The lowest plasmon is taken as the first energy at which ε₁ rises through zero with an ε₂ under 2, or under 5 if that zero is sharp. The strongest peak of energy loss can lie far higher. Over 8 eV ε₁ often grazes zero, so the plasmon can be many eV wide, and another zero could have counted. Its energy hasn't been tested against measurement.", "The remaining notes are on the crystal's structure and ground state.", "r²SCAN can give a metal moments that are too large, or that the real one lacks, and can choose the wrong order."], "values": {"unscreened_plasma_energy_of_free_electrons_eV": 5.83, "lowest_plasmon_eV": 14.56, "interband_onset_eV": null, "reflectance_percent": {"450 nm": 40, "550 nm": 50, "633 nm": 53, "650 nm": 52}, "permittivity_at_633_nm": {"ε1": 2.3, "ε2": 21}, "dip_in_reflectance": {"wavelength_nm": 500, "reflectance_percent": 31}, "interband_ε2": {"0.5 eV": 3.5, "0.75 eV": 2.4, "1 eV": 3.4, "1.25 eV": 4.3, "1.5 eV": 7.9, "2 eV": 19, "3 eV": 14, "5 eV": 7.2}, "colour_CIELAB": {"L*": 73, "a*": 6, "b*": 8, "C*": 10}, "sunlight_absorbed_by_an_opaque_piece_percent": 48, "daylight_through_a_10_nm_film_percent": 33, "absorption_of_a_small_sphere_in_water_um2_per_um3": {"400 to 700 nm": 14, "700 to 1350 nm": 9.8}, "mean_interband_ε2_from_800_to_2500_nm": 3.9}, "structure": {"cell": {"a": 6.037}, "sites": [["Mn", "4a", 0, 0, 0], ["Co", "4c", 0.25, 0.25, 0.25], ["Ni", "4d", 0.75, 0.75, 0.75], ["Sn", "4b", 0.5, 0.5, 0.5]], "relaxed_in": "r²SCAN", "starting_structure": "a calculated one from the Alexandria database"}, "ground_state": {"method": "r²SCAN", "program": "dft", "energy_above_hull_meV_per_atom": 0, "magnetic_order": "ferromagnetic"}, "notes_on_the_results": {"notes": ["The mean ε₁ first rises through zero at 1.31 eV, but with an ε₂ of 6.2 that is too damped to count as a plasmon. The lowest zero that is sharp, or has little loss, is the plasmon at 14.56 eV.", "Up to 8 eV, the mean ε₂ of the transitions between bands has local peaks of 22 at 1.9 eV and 19 at 3.3 eV. It is already over 1 at 0.3 eV, the lowest energy that is looked at, so no onset is given. A clear window, in which it stays under 1 just above the plasmon, is looked for only where the plasmon lies under 5 eV.", "Between 0.5 and 5 eV, a small sphere of it in water absorbs with its most prominent peak at 1.24 eV, where its cross-section for each volume is 22 μm² per μm³ and ε is −3.1 + 6.1i. By 5 eV that cross-section has risen further, to 59. The sphere's plasmon needs ε₁ near −3.5 and a small ε₂.", "The remaining notes are on the crystal's structure and ground state.", "The crystal's relaxation began in space group I-4m2 with 4 atoms in the primitive cell, and ended within 0.03 Å of the higher symmetry of space group F-43m."]}, "run_times": {"this_property": ["r²SCAN single point with independent-particle optics (4 atoms, 16×16×16 k-mesh, 33 empty bands, k·p interpolation between the k-points, spin-polarised): 32 min on 4 vCPUs (Intel Xeon)."]}}